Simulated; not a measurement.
{"formula": "Mg2ScSbO6", "space_group": "R3", "property": "refractive index and optical absorption", "method": {"name": "r²SCAN by independent particles, moved to HSE06's gap, without excitons, local fields, phonons or spin–orbit coupling", "program": "dft", "known_error": "In our tests on 54 crystals with direct gaps over 1.2 eV, it missed the refractive index measured below the gap by 3% on average, while Abbe numbers were about a quarter too high, and absorption near the edge was often only half the measured."}, "notes": ["The remaining notes are on the crystal's structure and ground state.", "The gap in r²SCAN is typically 20 to 30% too narrow, by our tests."], "values": {"refractive_index_at_long_wavelengths": 1.86, "electronic_permittivity": 3.46, "refractive_index_at_589_nm": 1.89, "refractive_index_at_589_nm_by_polarisation": {"across c": 1.9, "along c": 1.87}, "birefringence_at_long_wavelengths": 0.024, "birefringence_at_589_nm": 0.025, "abbe_number": 44, "onset_of_direct_absorption_at_1_per_μm_eV": 5.79, "onset_above_band_gap_eV": 0.08, "onset_of_direct_absorption_at_10_per_μm_eV": 6.09, "direct_absorption_at_589_nm_per_μm": 0, "efficiency_of_an_ideal_solar_cell_0.5_μm_thick_by_direct_absorption_percent": 0.0}, "structure": {"cell": {"a": 5.205, "c": 14.033}, "sites": [["Mg", "3a", 0, 0, 0], ["Mg", "3a", 0, 0, 0.4952], ["Sc", "3a", 0, 0, 0.2098], ["Sb", "3a", 0, 0, 0.7025], ["O", "9b", 0.0339, 0.3464, 0.7706], ["O", "9b", 0.041, 0.6709, 0.275]], "relaxed_in": "r²SCAN", "starting_structure": "a calculated one from the Alexandria database"}, "ground_state": {"method": "r²SCAN", "program": "dft", "energy_above_hull_meV_per_atom": 0, "magnetic_order": "none"}, "notes_on_the_results": {"notes": ["Every transition is moved up by 1.04 eV, which makes the least direct gap 5.78 eV, as in HSE06. The band gap in HSE06 is 5.71 eV, and without phonons nothing is absorbed between the two.", "The transition across r²SCAN's least direct gap, at Γ, is allowed: its Kane energy 2|p|²/m is 5.79 eV, as a mean over polarisations (4.8 across c and 7.7 along c). That is summed over the 3 transitions within about 0.03 eV of the lowest.", "The polarisations' onsets lie close together: their spread, from where one reaches 1 per μm to where all do, is 0.01 eV.", "Up to 13 eV, the mean ε₂, smoothed, has peaks of 2.4 at 6.5 eV, 4.0 at 7.9 eV and 5.2 at 10.1 eV.", "The onsets share the error of HSE06's gap. In our tests on crystals other than halides to which it gave 4 to 6 eV, HSE06 missed 14 measured band gaps by 0.4 eV on average, nearly always too narrow, and 28 edges of absorption by as much, either way."]}, "run_times": {"this_property": ["HSE06 single point with band energies (10 atoms, 4×4×4 k-mesh, bands at 1 k-point): 18 s on 16 vCPUs (AMD EPYC).", "r²SCAN single point with independent-particle optics, 2 runs (10 atoms, 162 k-points): 14 s (1 k-point for the optics, 23 empty bands) and 14 min (32 empty bands) on 4 vCPUs (AMD EPYC).", "Together these used 60 vCPU-minutes."]}}